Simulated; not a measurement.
{"formula": "Tl2CoCl4", "space_group": "P2_1/m", "property": "band gap", "method": {"name": "HSE06, without phonons or spin–orbit coupling, but for the values that name the coupling", "program": "dft", "known_error": "In our tests on 44 magnetic insulators of 3d metals, HSE06 missed the measured gap, mostly an edge of absorption, by 0.7 eV on average, and was usually too wide."}, "notes": ["Whether the gap is direct is judged in the zone of the magnetic cell, which is twice as large as the crystal's primitive cell and folds its bands.", "Excitations within a partly filled d shell can absorb light far below this gap.", "That is with the moments along c, and is only an estimate, since a magnet's band edges may be other states in the two methods.", "The remaining notes are on the crystal's structure and ground state.", "r²SCAN+U+rVV10 can choose the wrong magnetic order, or give one to a crystal that really has none."], "values": {"band_gap_eV": 4.05, "gap_type": "indirect, but nearly direct", "least_direct_gap_eV": 4.07, "band_gap_with_spin_orbit_eV": 3.99, "sizes_of_the_largest_moments_within_atomic_spheres_μB": {"Co": 2.57}}, "structure": {"cell": {"a": 6.583, "b": 6.9, "c": 9.147, "beta": 110.57}, "sites": [["Tl", "2e", 0.1874, 0.25, 0.0274], ["Tl", "2e", 0.315, 0.25, 0.5886], ["Co", "2e", 0.8041, 0.25, 0.2224], ["Cl", "2e", 0.566, 0.25, 0.3493], ["Cl", "2e", 0.6331, 0.25, 0.9573], ["Cl", "4f", -0.0298, 0.4925, 0.7083]], "relaxed_in": "r²SCAN+U+rVV10 (U = 2.3 eV on Co)", "starting_structure": "a guess, made by putting other elements into another crystal's structure, and relaxing or resizing it with learned potentials"}, "ground_state": {"method": "r²SCAN+U+rVV10", "program": "dft", "energy_above_hull_meV_per_atom": 17, "band_gap_eV": 3.18, "band_gap_with_spin_orbit_eV": 3.12, "magnetic_order": "antiferromagnetic"}, "notes_on_the_results": {"notes": ["The gap with spin–orbit coupling is HSE06's, less the 0.06 eV that the coupling takes from the gap in r²SCAN+U+rVV10 on this structure."]}, "run_times": {"this_property": ["HSE06 single point with band energies (28 atoms, 9 k-points, bands at 8 k-points, spin-polarised): 2.9 min on 32 vCPUs (Intel Xeon)."]}}